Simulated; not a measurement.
{"formula": "Ba2Au3Sn4Sb", "space_group": "P-4m2", "property": "Bader charges", "method": {"name": "r²SCAN, with Bader's analysis of the density", "program": "our DFT code", "known_error": "In our tests on over 100 crystals, our DFT code's and VASP's mean charges of an element differed by 0.01 e in the median, and by about 0.3 e at most, in perchlorates, where our DFT code's match a calculation with all the electrons."}, "notes": ["Sites are numbered by element in the order of the structure's list, and are given only where an element's atoms differ by 0.05 e or more.", "A Bader charge is not an oxidation state: in a salt it's usually smaller, and in an alloy it also counts how the atoms share the space.", "Our own script averages the atoms' charges, and gives any maximum of the density on a bond between two like atoms of a non-metal or metalloid to those atoms.", "Electrons between the atoms, as in an electride, count as an atom's unless the density has a maximum there.", "The values leave out spin–orbit coupling.", "The remaining notes are on the crystal's structure and ground state.", "r²SCAN puts grey tin, the reference for Sn, about 0.1 eV per atom too far below white tin, the metal (against the real difference in Mehl et al., arXiv:2010.07168). So a metal's formation energy can be about 0.1 eV too high for each Sn atom, as our fit to measured intermetallics also finds, with a wide scatter. That changes its energy above the hull only where elemental Sn is a competing phase."], "structure": {"cell": {"a": 4.996, "c": 11.101}, "sites": [["Ba", "2g", 0, 0.5, 0.2514], ["Au", "1a", 0, 0, 0], ["Au", "2g", 0, 0.5, 0.6185], ["Sn", "1c", 0.5, 0.5, 0.5], ["Sn", "1d", 0, 0, 0.5], ["Sn", "2g", 0, 0.5, 0.8633], ["Sb", "1b", 0.5, 0.5, 0]], "relaxed_in": "r²SCAN", "starting_structure": "a calculated one from the Alexandria database"}, "values": {"mean_charges_e": {"Ba": 1.31, "Au": -1.03, "Sn": 0.23, "Sb": -0.46}, "charges_of_unlike_sites_e": {"Au1": -0.9, "Au2": -1.09, "Sn1": 0.24, "Sn2": 0.27, "Sn3": 0.2}, "mean_basin_volumes_Å3": {"Ba": 28.0, "Au": 29.1, "Sn": 25.7, "Sb": 30.8}}, "ground_state": {"method": "r²SCAN", "program": "our DFT code", "energy_above_hull_meV_per_atom": 75, "magnetic_order": "none"}, "run_times": {"this_property": ["Our DFT code, r²SCAN single point with Bader charges (10 atoms, 294 k-points): 95 s on 4 vCPUs (Intel Xeon)."]}}